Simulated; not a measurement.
{"formula": "Sr2Co2O5", "space_group": "Cm", "property": "Bader charges", "method": {"name": "r²SCAN+U (U = 2.3 eV on Co), with Bader's analysis of the density", "program": "our DFT code", "known_error": "In our tests on over 100 crystals, our DFT code's and VASP's mean charges of an element differed by 0.01 e in the median, and by about 0.3 e at most, in perchlorates, where our DFT code's match a calculation with all the electrons."}, "notes": ["Sites are numbered by element in the order of the structure's list, and are given only where an element's atoms differ by 0.05 e or more.", "A Bader charge is not an oxidation state: in a salt it's usually smaller, and in an alloy it also counts how the atoms share the space.", "Our own script averages the atoms' charges, and gives any maximum of the density on a bond between two like atoms of a non-metal or metalloid to those atoms.", "The remaining notes are on the crystal's structure and ground state.", "In our tests on oxides, the gap in r²SCAN with a U missed measured ones by 0.5 eV on average, and was about as often too wide as too narrow.", "r²SCAN+U can choose the wrong magnetic order, or give one to a crystal that really has none."], "caution": "The crystal's structure or ground state is in some doubt; see the notes after the results.", "values": {"mean_charges_e": {"Sr": 1.62, "Co": 1.57, "O": -1.28}, "charges_of_unlike_sites_e": {"O1": -1.28, "O2": -1.31, "O3": -1.25, "O4": -1.28}, "mean_basin_volumes_Å3": {"Sr": 17.0, "Co": 9.3, "O": 14.4}}, "structure": {"cell": {"a": 8.006, "b": 7.677, "c": 5.596, "beta": 133.46}, "sites": [["Sr", "4b", 0, 0.2483, 0], ["Co", "2a", 0.0394, 0, 0.5343], ["Co", "2a", 0.4659, 0, 0.4494], ["O", "2a", 0.2402, 0, 0.9932], ["O", "2a", 0.3071, 0, 0.5817], ["O", "2a", 0.7589, 0, 0.6625], ["O", "4b", 0.4299, 0.2834, 0.3896]], "relaxed_in": "r²SCAN+U (U = 2.3 eV on Co)", "starting_structure": "a calculated one from the Materials Project"}, "ground_state": {"method": "r²SCAN+U", "program": "our DFT code", "energy_above_hull_meV_per_atom": 57, "magnetic_order": "ferrimagnetic"}, "notes_on_the_results": {"notes": ["The remaining notes are on the crystal's structure and ground state.", "The crystal's relaxation began in space group P1 with 9 atoms in the primitive cell, and ended within 0.03 Å of the higher symmetry of space group Cm.", "Another structure of this formula, one from the Materials Project in space group Pnma, lies 55 meV per atom below the crystal.", "Its opposed Co moments are equal, as in an antiferromagnet, and it counts as ferrimagnetic only because no symmetry relates their sites."]}, "run_times": {"this_property": ["Our DFT code, r²SCAN+U single point with Bader charges (9 atoms, 7×7×7 k-mesh, spin-polarised): 32 s on 16 vCPUs (AMD EPYC)."]}}